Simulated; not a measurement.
{"formula": "F", "space_group": "Cmce", "property": "Bader charges", "method": {"name": "r²SCAN+rVV10, with Bader's analysis of the density", "program": "our DFT code", "known_error": "In our tests on over 100 crystals, our DFT code's and VASP's mean charges of an element differed by 0.01 e in the median, and by about 0.3 e at most, in perchlorates, where our DFT code's match a calculation with all the electrons."}, "notes": ["A Bader charge is not an oxidation state: in a salt it's usually smaller, and in an alloy it also counts how the atoms share the space.", "Our own script averages the atoms' charges, and gives any maximum of the density on a bond between two like atoms of a non-metal or metalloid to those atoms.", "The remaining notes are on the crystal's structure and ground state.", "In a crystal of molecules, the gap in r²SCAN+rVV10 was typically 35 to 45% narrower than by G₀W₀ in our tests."], "structure": {"cell": {"a": 4.928, "b": 3.247, "c": 6.503}, "sites": [["F", "8f", 0, 0.0958, 0.0965]], "relaxed_in": "r²SCAN+rVV10", "starting_structure": "a measured one from the Crystallography Open Database"}, "values": {"mean_charges_e": {"F": 0.0}, "mean_basin_volumes_Å3": {"F": 13.0}}, "ground_state": {"method": "r²SCAN+rVV10", "program": "our DFT code", "energy_above_hull_meV_per_atom": 0, "magnetic_order": "none"}, "notes_on_the_results": {"notes": ["The remaining notes are on the crystal's structure and ground state.", "Its volume ends 19% smaller than in the measured structure from which it began. The calculation leaves out thermal and zero-point expansion.", "The crystal's relaxation began in space group C2/c with 4 atoms in the primitive cell, and ended within 0.03 Å of the higher symmetry of space group Cmce."]}, "run_times": {"this_property": ["Our DFT code, r²SCAN+rVV10 single point with Bader charges (4 atoms, 768 k-points): 5 s on 4 vCPUs (AMD EPYC)."]}}